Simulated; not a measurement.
{"formula": "Cs2Er2NpS6", "space_group": "C2/m", "property": "orbital make-up of the electronic states", "method": {"name": "r²SCAN+rVV10, with Löwdin's projections of the states", "program": "our DFT code", "known_error": "In our tests on 61 crystals, our DFT code and VASP agreed within 0.05 eV on a centre and 1 point on a share nine times in ten, but another choice of orbitals often changes a share by 10 to 60% of itself, and typically moves a centre by 0.1 eV, or by 0.3 for an early metal's d and 0.7 for a metal's p."}, "notes": ["Our DFT code projects the states on free atoms' orbitals, made orthogonal by Löwdin's method, and our own script averages over energy, so counts and shares are approximate.", "A shell's centre is the mean energy of the middle 80% of its filled states, over all its element's atoms, and its marks are the means around their 10% and 90% points. Its count includes its share of the bonds, so a formally empty shell has one too.", "Energies are from the valence-band top, and states are counted down to −12 eV, or −17 for Cs 5p, Er 5d, Np 6d and S 3p. A shell may have gaps between its marks, so its centre is a mean and needn't be a level. Weight in a distant band can pull a mark far out, and the centre too.", "In reality the 5f states of Np are much changed by spin–orbit coupling and by correlation, which are left out, so their figures are only a rough guide.", "The shares of the highest filled and the lowest empty state are means over any states that are degenerate with them. Those within 0.3 eV can differ, since a flatter band nearby can outweigh that state.", "The rest of the states lies in shells that aren't named, such as most elements' outer s, or in no orbital, as between the atoms. Most metals' empty p shells aren't projected on, so their neighbours' counts and shares take in part of that weight.", "The empty d shell of Cs isn't projected on, so the other atoms' shares take in part of that weight.", "The d shells of Er and Np are wide enough to take in part of the neighbours' states, so their weight in the filled states can be too high.", "These states are calculated without spin–orbit coupling, which would split Cs 5p.", "The remaining notes are on the crystal's structure and ground state.", "Er is calculated as trivalent, with its 4f electrons held in the core, so their moment and levels are left out. Its PAW file is pslibrary's, regenerated with an added f projector that was set by agreement with VASP.", "A partly filled 5f shell has several states in r²SCAN, and a calculation can end in one that is up to 0.1 eV per atom above the lowest, with another gap and another ranking of the magnetic orders.", "The ground state's moments on neptunium are the spins alone, without the orbital moments that spin–orbit coupling brings. The real moments on neptunium, and their order, may be quite different, or they may vanish.", "r²SCAN puts the filled 5f levels of neptunium too high and the empty ones too low, so the real gap may be much wider than r²SCAN's.", "With spin–orbit coupling a gap in r²SCAN+rVV10 is usually too narrow, so it needn't be nearer the real one than the gap without.", "The ground state's values with spin–orbit coupling are our DFT code's without it, plus the changes that VASP finds in r²SCAN, since our DFT code can't add it with our PAW files that hold 4f electrons in the core.", "r²SCAN+rVV10 can choose the wrong magnetic order, or give one to a crystal that really has none."], "caution": "The crystal's structure or ground state is in some doubt; see the notes after the results.", "values": {"filled_shells": {"Cs 5p": {"electrons_per_atom": 6.0, "centre_eV": -8.14, "lower_mark_eV": -8.6, "upper_mark_eV": -7.8}, "Er 5d": {"electrons_per_atom": 1.8, "centre_eV": null, "lower_mark_eV": null, "upper_mark_eV": -1.4}, "Np 6d": {"electrons_per_atom": 2.3, "centre_eV": null, "lower_mark_eV": null, "upper_mark_eV": -1.7}, "Np 5f": {"electrons_per_atom": 3.9, "centre_eV": -0.53, "lower_mark_eV": -1.8, "upper_mark_eV": -0.1}, "S 3p": {"electrons_per_atom": 4.8, "centre_eV": -1.87, "lower_mark_eV": -3.0, "upper_mark_eV": -0.9}}, "shares_within_0.3_eV_of_the_valence_band_top_percent": {"Np 5f": 78, "S 3p": 19, "Er 5d": 2, "the rest": 1}, "shares_within_0.3_eV_of_the_conduction_band_bottom_percent": {"Np 5f": 78, "S 3p": 12, "Er 5d": 7, "the rest": 3}, "shares_of_the_highest_filled_state_percent": {"Np 5f": 73, "S 3p": 24, "Er 5d": 2, "the rest": 1}, "shares_of_the_lowest_empty_state_percent": {"Np 5f": 79, "Er 5d": 11, "S 3p": 7, "the rest": 3}}, "structure": {"cell": {"a": 6.881, "b": 11.929, "c": 8.496, "beta": 105.98}, "sites": [["Cs", "4g", 0, 0.1682, 0], ["Er", "4h", 0, 0.3335, 0.5], ["Np", "2c", 0, 0, 0.5], ["S", "4i", 0.271, 0, 0.3223], ["S", "8j", 0.2259, 0.166, 0.6778]], "relaxed_in": "r²SCAN+rVV10", "starting_structure": "a calculated one from the Alexandria database"}, "ground_state": {"method": "r²SCAN+rVV10", "program": "our DFT code", "energy_above_hull_meV_per_atom": 0, "magnetic_order_without_4f_moments": "antiferromagnetic", "kind_of_order_is_decided_in_this_method": false}, "notes_on_the_results": {"notes": ["Part of Er 5d lies far down, among the s bands, which pull its lower mark down to −11.6 eV, and can pull its centre too, which comes out at −3.33 eV, so neither is given as a value.", "Part of Np 6d lies far down, among the s bands, which pull its lower mark down to −11.8 eV, and can pull its centre too, which comes out at −4.03 eV, so neither is given as a value.", "The highest energy at which Cs 5p holds most of the states is −7.76 eV, and the next band begins 4.05 eV above that.", "The remaining notes are on the crystal's structure and ground state.", "The magnetic order is undecided, since the lowest states are too close to rank with confidence.", "The gap depends on the order: in r²SCAN+rVV10 and on the same k-points, another state, with a net moment of 3.0 μB per formula unit, has a gap that is 0.12 eV narrower.", "The ground state's band edges weren't searched for again with spin–orbit coupling, so its gap with that may be too wide."]}, "run_times": {"this_property": ["Our DFT code, r²SCAN+rVV10 single point with density of states (22 atoms, 36 k-points, 280-point k-mesh for the density of states, spin-polarised): 3.1 min on 16 vCPUs (Intel Xeon)."]}}